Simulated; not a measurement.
{"formula": "Cu3Al", "space_group": "Pmmn", "property": "vacancy", "of": {"defect": "Cu vacancy", "site": ["Cu", "2a", 0.25, 0.25, 0.1661], "charge": 0}, "method": {"name": "r²SCAN supercell, relaxed in a fixed cell", "program": "dft", "known_error": "In 25 pure metals the vacancy's energy was 0.3 eV from the measured one on average and up to 1.1 eV off; no alloy or metallic compound was checked, and of magnetic compounds only two oxides, whose O vacancies were 0.3 and 0.9 eV too high."}, "notes": ["It is in a supercell of 64 atoms that repeats every 9.8 Å.", "In the compound the chemical potential of Cu is at most its element's, and wherever it is lower, the vacancy costs less by as much.", "An element's sites are numbered in the order in which the structure lists them."], "values": {"formation_energy_with_its_atom_put_in_its_element_eV": 1.08, "the_same_with_no_atom_moved_eV": 1.14, "element_as": "fcc Cu (space group Fm-3m)", "change_of_net_moment_muB": 0.0}, "structure": {"origin_choice": 2, "cell": {"a": 4.189, "b": 5.119, "c": 4.492}, "sites": [["Cu", "2a", 0.25, 0.25, 0.1661], ["Cu", "4e", 0.25, 0.0009, 0.6627], ["Al", "2b", 0.25, 0.75, 0.1632]], "relaxed_in": "r²SCAN", "starting_structure": "a calculated one from the Materials Project"}, "ground_state": {"method": "r²SCAN", "program": "dft", "energy_above_hull_meV_per_atom": 0, "magnetic_order": "none"}, "notes_on_the_results": {"notes": ["Of the sites that DFT relaxed, the cheapest is Cu1.", "Relaxing moves the nearest atoms: 4 Al by 0.07 Å inwards on average; 8 Cu by under 0.01 Å on average.", "A learned potential (PET-OMat) gave DFT its first guesses, and found no other low minimum by pushing the atoms around this vacancy. Also relaxed: Cu2, 0.07 eV higher (its largest move is Al's 0.07 Å)."]}, "run_times": {"this_property": ["The learned potential PET-OMat, relaxations of a supercell with a vacancy (63 atoms, 2 defect positions): 35 s on 16 vCPUs (AMD EPYC).", "r²SCAN relaxation in a fixed cell, 3 runs (3×3×3 k-mesh, 4 steps): from 66 s (63 atoms) to 1.7 min (64 atoms) on 16 vCPUs (AMD EPYC), summing to 4.2 min.", "r²SCAN single point, 6 runs (63 atoms): from 81 s (3×3×3 k-mesh, spin-polarised) to 8.6 min (6×6×6 k-mesh) on 16 vCPUs (AMD EPYC), summing to 19 min.", "r²SCAN single point, 4 runs: from 7 s (8 atoms, 216 k-points) to 4.8 min (63 atoms, 3×3×3 k-mesh) on 4 vCPUs, summing to 6.8 min.", "Together these used 6.8 vCPU-hours.", "Its runs, timed or not, include those on the perfect crystal, but not any shared ones behind its element's energy."]}}